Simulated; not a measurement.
{"formula": "Hf2TlC", "space_group": "P6_3/mmc", "property": "phonon-limited electrical resistivity", "method": {"name": "Harmonic phonons and their coupling to the electrons by linear response in r²SCAN, without spin–orbit coupling, and then the Boltzmann equation, whose result our own script scales to the converged plasma energy", "program": "dft", "known_error": "In our tests it gave 0.35 to 1.6 times the measured resistivities of 37 compounds, and typically 0.85 times."}, "notes": ["The mesh of phonons stands for a supercell 13 Å wide. The electrons' smearing of 0.4 eV, with which the phonons were calculated, can hide a weak charge-density wave. For the sums over the Fermi surface, the phonons and their coupling were interpolated onto a much denser mesh.", "The resistivity that is given without an axis is the inverse of the conductivity's mean over directions, the mean free path is a mean too, and the plasma energy a root mean square.", "The wire is a square one along the best of three directions at right angles, whose walls scatter every electron diffusely. Wires in other directions may differ: in our two tests on cubic metals, they gave up to 7% more in NiAl, and about twice as much in ReO₃.", "Spin–orbit coupling is left out, which may matter with Tl.", "In our tests on 20 superconductors, λ in r²SCAN was typically 1.5 times the value inferred from experiment."], "caution": "Some of these results are doubtful; see the notes after them.", "values": {"resistivity_300K_microohm_cm": 12, "resistivity_by_axis_300K_microohm_cm": {"a": 8.6, "c": 54}, "resistivity_rise_300K_percent_per_K": 0.38, "resistivity_77K_microohm_cm": 1.9, "resistivity_of_8nm_wire_along_best_of_three_axes_300K_microohm_cm": 19, "current_weighted_mean_free_path_300K_nm": 18, "drude_lifetime_300K_fs": 23, "electronic_thermal_conductivity_by_wiedemann_franz_300K_W_per_m_K": 62, "plasma_energy_eV": 4.2, "plasma_energy_by_axis_eV": {"a": 5.0, "c": 1.9}, "root_mean_square_fermi_speed_1e6_m_per_s": 0.74, "states_of_both_spins_at_fermi_level_per_eV_per_atom": 0.22, "electron_phonon_coupling_lambda": 0.17, "transport_electron_phonon_coupling": 0.19, "phonon_energy_below_which_half_of_the_transport_coupling_lies_meV": 16, "phonon_energy_below_which_half_of_the_resistivity_at_77K_lies_meV": 13}, "structure": {"cell": {"a": 3.334, "c": 14.75}, "sites": [["Hf", "4f", "1/3", "2/3", 0.5818], ["Tl", "2c", "1/3", "2/3", 0.25], ["C", "2a", 0, 0, 0]], "relaxed_in": "r²SCAN", "starting_structure": "a calculated one from the Materials Project"}, "ground_state": {"method": "r²SCAN", "program": "dft", "energy_above_hull_meV_per_atom": 0, "magnetic_order": "none"}, "notes_on_the_results": {"notes": ["The density of states is averaged over much less than 0.1 eV, and a mean over that range differs from it.", "In μΩ cm, the resistivity is 1207 times the transport coupling, λ_tr, over the square of the plasma energy in eV, times 0.91 for how fully 300 K excites the phonons, and times 1.00 for the rest: the current favours the states that scatter least, and the bands change within kT of the Fermi level. The rise with temperature and the value at 77 K are by Ziman's formula, which at 77 K lay 10 to 80% above the full Boltzmann equation in our tests.", "The mean free path isn't scaled to the converged plasma energy, and its convergence with the mesh for the Fermi surface wasn't checked. With an eighth of the points on the mesh for the Fermi surface, the resistivity comes out within 1%, and the wire's differs by 1%. The full mesh's density of states is within 3% of the converged one. The phonons' own mesh wasn't refined. At q = (0, 0, 0.5) and q = (0.5, 0, 0.5) in the reciprocal axes of the cell that is given, where a distortion would double the primitive cell, the phonons are merely interpolated, so an instability there could be missed."]}, "run_times": {"this_property": ["r²SCAN single point, 2 runs (8 atoms): 8 s (98 k-points) and 17 s (900 k-points) on 4 vCPUs (Intel Xeon 6975P-C).", "r²SCAN relaxation (8 atoms, 363 k-points, 3 steps): 17 s on 4 vCPUs (Intel Xeon).", "r²SCAN DFPT electron–phonon coupling with its ground state, Boltzmann resistivity and Eliashberg equations (8 atoms, 128 k-points, 16-point q-mesh, 3,456-point fine k- and q-mesh): 27 min on 60 vCPUs (Intel Xeon).", "Together these used 27 vCPU-hours."]}}